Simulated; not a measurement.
{"material": "amorphous In₇₂Ga₂₃Zn₅ oxide", "family": "amorphous oxide semiconductors", "design": {"base": "In", "second": "Zn", "second_percent": 5, "third": "Ga", "third_percent": 23, "fourth": null, "fourth_percent": 0}, "nominal_atomic_percent": {"Ga": 9.29, "In": 29.09, "O": 59.6, "Zn": 2.02}, "method": "One cell of this glass, which learned potentials quenched from the melt and DFT then relaxed. One cell's values scatter about the glass's. Springs kept the hot anions from pairing. So fast a quench leaves more disorder than a real glass has, and the composition may really crystallise or unmix. VASP then calculated the cells in r²SCAN+rVV10 at one k-point, without spin. A cell counts as relaxed if no force is over 0.15 eV/Å. A learned potential proposes how the ions follow a strain or a field, and directions in which it slides are pinned. That can leave one cell's modulus a fifth too high. The moduli are Voigt's averages, an upper bound. Neighbours are counted within 1.32 times the cation's usual distance to its three nearest anions, and their means are over the cations. The mean bond length averages each kind of bond's median. The formation energy is from the elements' crystals and molecules, whose runs had their own cutoff and k-meshes, with no correction. The electrons' responses are plain r²SCAN's. ε∞ is from our DFT code, by perturbation theory on a 3×3×3 mesh, with the cells as VASP had relaxed them. The ions' part of κ is VASP's, with Born charges from a finite field at one k-point. The spectrum is VASP's, of independent electrons on a 3×3×3 mesh, with the empty bands raised by HSE06's shift. Tauc's line is fitted where α is 30,000 to 200,000 per cm, and no gap is given where it ends well below the cells' lowest transitions. The index is at 633 nm, from our DFT code's ε∞, with that spectrum's dispersion.", "check_against_measurements": {"summary": "Against measurements on dense films and bulk glasses of oxides and oxynitrides, this method's mean error, and its root-mean-square error in a change, were: density 1% low and 5% (45 cases); Young's modulus 18% low and 21% (29 cases); index 1% high and 3% (34 cases); dielectric constant κ 3% low and 37% (76 cases); Tauc gap 13% low and 23% (31 cases, and 1 with no value). Over amorphous materials of all sorts, they were 1% high and 2% for 50 bond lengths, and 1% high and 13% for 53 coordination numbers. No formation energy or thermal conductivity was compared. Those cases had ε∞ from VASP's finite field at one k-point, so the index and κ with our DFT code's ε∞ haven't been compared with measurements.", "properties": {"density": {"bar": "met", "least_change_taken_as_resolved": "12%"}, "Young's modulus": {"bar": "missed, with an error in a change of 21% (23% among films), against a bar of 11% and 64% for predicting no change", "least_change_taken_as_resolved": "26%"}, "refractive index": {"bar": "missed, with an error in a change of 4.1% among films, against a bar of 3.5% and 19% for predicting no change", "least_change_taken_as_resolved": "7%"}, "dielectric constant κ": {"bar": "missed, with an error in a change of 37% (45% among films), against a bar of 15% and 90% for predicting no change", "least_change_taken_as_resolved": "57%"}, "mean bond length": {"bar": "missed, with an error in a change of 2.7% among films, against a bar of 2% and 22% for predicting no change", "least_change_taken_as_resolved": "4%"}, "mean coordination number": {"bar": "missed, with an error in a change of 13% (15% among films), against a bar of 10% and 69% for predicting no change", "least_change_taken_as_resolved": "17%"}}}, "atoms_in_the_cell": {"Ga": 9, "In": 29, "O": 59, "Zn": 2}, "density_g_per_cm3": 6.544, "youngs_modulus_gpa": 113.846, "mean_coordination": 5.275, "mean_bond_length_angstrom": 2.103, "formation_energy_ev_per_atom": -1.827, "static_dielectric_constant": 14.607, "refractive_index": 2.159, "bulk_modulus_gpa": 106.711, "shear_modulus_gpa": 43.052, "electronic_dielectric_constant": 4.368, "hse06_gap_between_levels_at_gamma_ev": 2.111, "failures": [], "structure_from_the_learned_potential": {"cubic_cell_side_angstrom": 10.866, "positions_angstrom": {"Ga": [[8.342, 8.165, 3.385], [0.58, 8.751, 4.271], [8.877, 9.266, 0.63], [4.381, 9.44, 6.877], [1.373, 9.189, 1.529], [0.257, 1.003, 1.229], [2.863, 2.104, 2.432], [3.563, 10.029, 3.808], [6.35, 2.596, 10.41]], "In": [[2.113, 5.46, 4.068], [5.322, 2.472, 4.017], [8.924, 0.37, 3.745], [9.999, 4.021, 10.295], [5.109, 7.405, 3.863], [1.831, 6.666, 10.193], [8.036, 2.902, 1.81], [1.735, 7.802, 7.169], [0.74, 0.769, 6.484], [4.003, 0.583, 10.577], [10.29, 6.149, 1.985], [6.709, 9.117, 9.299], [7.648, 4.156, 7.821], [1.389, 10.27, 9.384], [9.843, 7.026, 8.901], [4.59, 5.506, 9.247], [4.569, 4.824, 1.736], [3.965, 1.907, 7.535], [6.862, 0.959, 6.336], [7.398, 6.205, 0.235], [8.809, 0.904, 8.945], [10.785, 3.024, 3.866], [6.981, 7.069, 6.465], [1.687, 4.282, 7.135], [7.588, 4.963, 4.144], [6.118, 10.723, 2.023], [4.585, 7.962, 0.853], [2.226, 3.145, 10.103], [10.149, 6.083, 5.764]], "O": [[1.092, 7.179, 5.12], [0.551, 9.552, 6.12], [3.052, 5.289, 5.911], [8.586, 5.301, 9.261], [9.114, 6.427, 3.885], [0.473, 7.889, 2.528], [5.868, 5.839, 5.013], [8.762, 4.767, 1.151], [0.389, 6.168, 7.549], [8.733, 3.314, 3.747], [0.683, 3.816, 8.867], [7.951, 10.495, 10.36], [10.744, 0.445, 8.38], [3.577, 3.583, 3.279], [3.542, 6.419, 2.888], [5.716, 7.214, 10.094], [9.575, 9.277, 4.335], [2.816, 9.514, 7.813], [5.435, 1.556, 9.244], [3.52, 3.783, 8.409], [7.943, 9.847, 2.3], [5.468, 2.854, 6.053], [0.717, 4.682, 2.705], [6.278, 3.92, 2.831], [8.041, 2.227, 7.474], [8.023, 10.399, 7.386], [2.195, 2.175, 6.38], [5.298, 9.876, 0.074], [2.586, 8.198, 0.503], [0.667, 8.332, 9.136], [4.125, 0.856, 3.229], [8.251, 2.594, 10.232], [8.674, 7.588, 1.603], [5.99, 5.406, 7.689], [10.596, 10.018, 0.797], [8.369, 7.986, 10.031], [3.925, 8.832, 5.171], [6.321, 1.746, 1.242], [2.997, 6.661, 8.502], [3.54, 2.367, 0.741], [2.026, 10.8, 0.574], [2.653, 1.144, 9.103], [3.183, 5.126, 0.066], [1.172, 1.649, 2.782], [5.807, 8.485, 7.535], [1.822, 9.838, 3.331], [5.924, 6.598, 1.843], [6.882, 0.892, 4.186], [8.968, 7.628, 6.979], [10.208, 1.314, 5.071], [4.781, 9.196, 2.631], [0.391, 2.478, 0.172], [8.27, 5.177, 6.146], [5.921, 4.388, 10.719], [10.829, 6.03, 10.74], [0.462, 4.352, 5.386], [6.941, 8.219, 4.583], [4.917, 0.291, 6.595], [9.472, 1.391, 2.043]], "Zn": [[9.436, 9.437, 6.465], [4.8, 4.72, 6.226]]}}, "structure_relaxed_by_dft": {"cubic_cell_side_angstrom": 10.849, "positions_angstrom": {"Ga": [[8.323, 8.15, 3.378], [0.579, 8.737, 4.263], [8.854, 9.252, 0.631], [4.378, 9.423, 6.866], [1.378, 9.179, 1.525], [0.259, 1.0, 1.229], [2.855, 2.096, 2.429], [3.552, 10.01, 3.82], [6.344, 2.587, 10.387]], "In": [[2.115, 5.443, 4.047], [5.307, 2.479, 4.029], [8.905, 0.366, 3.744], [9.973, 4.016, 10.267], [5.092, 7.382, 3.855], [1.817, 6.662, 10.165], [8.025, 2.887, 1.801], [1.748, 7.789, 7.143], [0.744, 0.777, 6.48], [4.01, 0.596, 10.57], [10.276, 6.13, 1.976], [6.696, 9.117, 9.282], [7.625, 4.14, 7.79], [1.399, 10.249, 9.378], [9.82, 7.021, 8.878], [4.584, 5.502, 9.236], [4.562, 4.804, 1.728], [3.966, 1.904, 7.522], [6.858, 0.956, 6.334], [7.385, 6.191, 0.224], [8.801, 0.901, 8.938], [10.763, 3.012, 3.875], [6.969, 7.055, 6.453], [1.69, 4.287, 7.125], [7.573, 4.953, 4.119], [6.094, 10.708, 2.049], [4.575, 7.948, 0.851], [2.213, 3.146, 10.087], [10.131, 6.069, 5.755]], "O": [[1.09, 7.157, 5.104], [0.577, 9.539, 6.119], [3.044, 5.313, 5.898], [8.555, 5.294, 9.235], [9.103, 6.412, 3.874], [0.479, 7.868, 2.515], [5.852, 5.816, 4.991], [8.744, 4.754, 1.148], [0.393, 6.156, 7.541], [8.715, 3.296, 3.741], [0.665, 3.79, 8.838], [7.933, 10.491, 10.351], [10.734, 0.446, 8.377], [3.556, 3.583, 3.297], [3.53, 6.411, 2.852], [5.696, 7.206, 10.074], [9.562, 9.258, 4.337], [2.833, 9.496, 7.842], [5.448, 1.54, 9.197], [3.522, 3.78, 8.396], [7.922, 9.83, 2.304], [5.492, 2.864, 6.065], [0.713, 4.658, 2.697], [6.26, 3.896, 2.814], [8.065, 2.222, 7.45], [8.0, 10.374, 7.397], [2.206, 2.177, 6.359], [5.291, 9.867, 0.084], [2.582, 8.203, 0.476], [0.659, 8.325, 9.116], [4.128, 0.854, 3.224], [8.249, 2.587, 10.216], [8.661, 7.568, 1.592], [5.984, 5.412, 7.68], [10.585, 9.996, 0.775], [8.343, 7.975, 10.002], [3.886, 8.782, 5.177], [6.31, 1.731, 1.231], [2.992, 6.643, 8.473], [3.555, 2.395, 0.743], [2.038, 10.811, 0.594], [2.654, 1.152, 9.094], [3.171, 5.126, 0.066], [1.16, 1.643, 2.797], [5.808, 8.473, 7.521], [1.811, 9.839, 3.328], [5.932, 6.582, 1.847], [6.862, 0.887, 4.181], [8.953, 7.617, 6.962], [10.179, 1.303, 5.081], [4.761, 9.17, 2.639], [0.395, 2.496, 0.194], [8.253, 5.164, 6.124], [5.91, 4.382, 10.694], [10.8, 6.019, 10.717], [0.458, 4.337, 5.385], [6.918, 8.208, 4.584], [4.9, 0.296, 6.541], [9.445, 1.368, 2.031]], "Zn": [[9.429, 9.428, 6.465], [4.782, 4.725, 6.228]]}}, "run_times": ["r²SCAN response to a field in our DFT code, 4 runs (99 atoms): 26 to 34 s each on one H100."]}